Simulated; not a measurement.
{"formula": "Na4Al3Ge3O12Br", "space_group": "P-43n", "property": "elastic stiffness", "method": {"name": "r²SCAN, from the stresses under strains of about 1% with the atoms relaxed, at 0 K", "program": "dft", "known_error": "In our tests of r²SCAN on semiconductors and insulators without moments, the bulk modulus was typically 6% from the measured one (167 crystals), and the shear modulus 4%, mostly too high (57)."}, "notes": ["The constants are the independent ones, in Voigt's notation.", "The first three moduli are a polycrystal's, as Hill's means of Reuss's and Voigt's bounds, and they give the sound speeds and the Debye temperature. The hydrostatic bulk modulus is a single crystal's, in the limit of zero pressure. The minimum conductivity is Cahill's estimate of what vibrations alone would carry in the same solid fully disordered, at high temperature, and isn't the crystal's.", "An elastically stable crystal can still have unstable vibrations.", "The remaining notes are on the crystal's structure and ground state.", "The gap in r²SCAN is typically 20 to 30% too narrow, by our tests."], "structure": {"cell": {"a": 9.091}, "sites": [["Na", "8e", 0.1807, 0.1807, 0.1807], ["Al", "6c", 0.25, 0.5, 0], ["Ge", "6d", 0.25, 0, 0.5], ["O", "24i", 0.0704, 0.3559, 0.6447], ["Br", "2a", 0, 0, 0]], "relaxed_in": "r²SCAN", "starting_structure": "a measured one from the Crystallography Open Database"}, "values": {"bulk_modulus_GPa": 56.6, "shear_modulus_GPa": 25.0, "young_modulus_GPa": 65.3, "poisson_ratio": 0.31, "elastically_stable": true, "elastic_constants_GPa": {"C11": 80.5, "C12": 44.6, "C44": 31.1}, "density_g_per_cm3": 2.93, "hydrostatic_bulk_modulus_GPa": 56.6, "bulk_modulus_bounds_GPa": [56.6, 56.6], "shear_modulus_bounds_GPa": [24.1, 25.8], "universal_anisotropy_index": 0.37, "bulk_over_shear_modulus": 2.27, "young_moduli_along_x_y_z_GPa": [48.7, 48.7, 48.7], "linear_compressibilities_along_x_y_z_per_TPa": [5.89, 5.89, 5.89], "longitudinal_sound_speed_km_per_s": 5.54, "transverse_sound_speed_km_per_s": 2.92, "mean_sound_speed_km_per_s": 3.26, "debye_temperature_K": 383, "minimum_lattice_thermal_conductivity_W_per_m_K": 0.98}, "ground_state": {"method": "r²SCAN", "program": "dft", "energy_above_hull_meV_per_atom": 0, "magnetic_order": "none"}, "run_times": {"this_property": ["r²SCAN relaxation in a fixed cell for the elastic constants, 3 runs (46 atoms, 32 k-points): from 17 s (2 steps) to 61 s (5 steps) on 16 vCPUs (AMD EPYC), summing to 2.3 min."]}}